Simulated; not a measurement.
{"formula": "Ag2HgZnF6", "space_group": "P2_1/c", "property": "electric field gradients and quadrupole couplings", "method": {"name": "r²SCAN", "program": "dft", "known_error": "These runs use's own PAW data, which differ from the ground state's."}, "notes": ["The gradients are for atoms at rest. Vzz is the tensor's principal value of largest size. A coupling is the size of eQVzz/h, for the isotope's tabulated quadrupole moment Q (Stone, IAEA, INDC(NDS)-0833, 2021). A site's number counts its element's sites in the structure's order.", "Spin–orbit coupling is left out, which can move the gradients at and beside Hg. In our tests it moved some heavy elements' by next to nothing, and Bi's in Bi₂Se₃ by over half.", "We haven't compared a gradient at Hg with measurement, so the known error doesn't cover it.", "The remaining notes are on the crystal's structure and ground state.", "r²SCAN puts Cu's and Ag's filled d levels too high, so such a compound's gap is typically 1 to 2 eV too narrow, and can close."], "caution": "Some of these results are doubtful; see the notes after them.", "structure": {"cell": {"a": 5.75, "b": 5.891, "c": 10.041, "beta": 125.04}, "sites": [["Ag", "4e", 0.2289, 0.0652, 0.7495], ["Hg", "2a", 0, 0, 0], ["Zn", "2d", 0.5, 0, 0.5], ["F", "4e", 0.1532, 0.1831, 0.4389], ["F", "4e", 0.2674, 0.7129, 0.4403], ["F", "4e", 0.3859, 0.0362, 0.2693]], "relaxed_in": "r²SCAN", "starting_structure": "a calculated one from the Alexandria database"}, "values": {"sites": {"Ag": {"Vzz_1e21_V_per_m2": -3.27, "asymmetry": 0.74}, "Hg": {"Vzz_1e21_V_per_m2": 2.44, "asymmetry": 0.99, "isotope": "201Hg", "quadrupole_coupling_size_MHz": 22.8, "highest_NQR_line_MHz": 13.1}, "Zn": {"Vzz_1e21_V_per_m2": -0.45, "asymmetry": 0.65, "isotope": "67Zn", "quadrupole_coupling_size_MHz": 1.33, "highest_NQR_line_MHz": 0.372}, "F1": {"Vzz_1e21_V_per_m2": 7.23, "asymmetry": 0.39}, "F2": {"Vzz_1e21_V_per_m2": 7.29, "asymmetry": 0.36}, "F3": {"Vzz_1e21_V_per_m2": 6.25, "asymmetry": 0.66}}}, "ground_state": {"method": "r²SCAN", "program": "dft", "energy_above_hull_meV_per_atom": 20, "magnetic_order": "none"}, "notes_on_the_results": {"notes": ["Where the asymmetry is near 1, Vzz's sign and axis say little."]}, "run_times": {"this_property": ["r²SCAN single point with electric field gradients (20 atoms, 150 k-points): 37 s on 4 vCPUs (Intel Xeon)."]}}